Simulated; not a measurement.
{"formula": "YN", "space_group": "Fm-3m", "property": "infrared spectrum", "method": {"name": "r²SCAN, from the harmonic vibrations at Γ and the Born charges", "program": "dft", "known_error": "In our tests of r²SCAN on 200 measured infrared and Raman lines of 41 crystals, half of the frequencies were within 1.6% and nine in ten within 7%, soft ones worst, but no intensity was compared with a measurement."}, "notes": ["In our runs in r²SCAN the transverse optical mode of such rare-earth nitrides was soft, and imaginary in LaN, NdN and SmN, whose measured structures are cubic. Other calculations also find cubic LaN unstable at 0 K, but stable at 500 K (Chen et al., arXiv:2104.12879). So the real mode may be much stiffer at room temperature, and any value that rests on it is doubtful.", "By symmetry, the optical modes are T1u, seen in infrared spectra alone.", "The lines are at their harmonic, transverse frequencies. Stability away from Γ wasn't calculated. Intensities are areas, averaged over directions and for a mole of the formula as it's written. A relative one has the largest as 100. Only the main shares of the kinetic energy are given."], "values": {"infrared_active_lines": 1, "strongest_line_cm-1": 192, "its_intensity_km_per_mol": 4442, "total_intensity_km_per_mol": 4442, "highest_polar_longitudinal_frequency_cm-1": 551, "lines": [{"frequency_cm-1": 192, "symmetry": "T1u", "relative_intensity": 100, "raman_active": false, "kinetic_energy": "N 86%"}]}, "structure": {"cell": {"a": 4.896}, "sites": [["Y", "4a", 0, 0, 0], ["N", "4b", 0.5, 0.5, 0.5]], "relaxed_in": "r²SCAN", "starting_structure": "a measured one from the Crystallography Open Database"}, "ground_state": {"method": "r²SCAN", "program": "dft", "energy_above_hull_meV_per_atom": 0, "magnetic_order": "none"}, "notes_on_the_results": {"notes": ["The Born charges, as means over directions and each element's atoms, are 4.29 for Y and −4.29 for N. A flat surface's strongest phonon polariton, at which the permittivity is −1, lies at 527 cm⁻¹.", "The remaining notes are on the crystal's structure and ground state.", "At its size, the gap in r²SCAN is typically 20 to 40% too narrow, by our tests, and can be under half the real one."]}, "run_times": {"this_property": ["r²SCAN DFPT Γ-point phonons, permittivity and Born charges with their ground state (2 atoms, 9×9×9 k-mesh, 12×12×12 k-mesh for the field's response in a reduced basis): 40 s on 4 vCPUs (Intel Xeon)."]}}